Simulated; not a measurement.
{"formula": "Pd7Pt2", "space_group": "P-31m", "property": "band gap", "method": {"name": "HSE06, without phonons or spin–orbit coupling", "program": "dft", "known_error": "In our tests HSE06 closed several narrow gaps, of up to 0.3 eV, and an optical one of 0.75 eV. A zero can also be false where the real crystal has a lower symmetry."}, "notes": ["The remaining notes are on the crystal's structure and ground state.", "The magnetic orders were compared without spin–orbit coupling, which is strong on Pt, and can change which is lowest."], "caution": "The crystal's structure or ground state is in some doubt; see the notes after the results.", "structure": {"cell": {"a": 4.792, "c": 6.803}, "sites": [["Pd", "1a", 0, 0, 0], ["Pd", "6k", 0.3338, 0, 0.3342], ["Pt", "2c", "1/3", "2/3", 0]], "relaxed_in": "r²SCAN", "starting_structure": "a calculated one from the Alexandria database"}, "values": {"band_gap_eV": 0.0}, "ground_state": {"method": "r²SCAN", "program": "dft", "energy_above_hull_meV_per_atom": 7, "band_gap_eV": 0.0, "band_gap_with_spin_orbit_eV": 0.0, "magnetic_order": "ferromagnetic"}, "notes_on_the_results": {"notes": ["Neither spin has a gap at the Fermi level in HSE06.", "The remaining notes are on the crystal's structure and ground state.", "DFT often gives a metal weak moments that the real one lacks, so this one's may not be real.", "Spin–orbit coupling takes the ground state's largest spin moment from 0.42 to 0.24 μB."]}, "run_times": {"this_property": ["HSE06 single point with band energies (9 atoms, 144 k-points, bands at 7 k-points, spin-polarised): 2.2 min on 16 vCPUs (AMD EPYC).", "HSE06 single point (9 atoms, 144 k-points, spin-polarised): 78 s on 16 vCPUs (AMD EPYC).", "Together these used 55 vCPU-minutes."]}}